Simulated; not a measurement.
{"material": "amorphous SiO₂/largely crystalline HfO₂ with an oxide layer of 50% Ac and 50% Ge", "family": "dipole layers between amorphous silica and largely crystalline hafnia", "design": {"dopant": "Ge", "codopant": "Ac", "share": 50}, "added_cations_1e14_per_cm2": {"Ac": 3.63, "Ge": 3.63}, "method": "Learned potentials made this structure. NEP89 quenched the two films, and PET-MAD relaxed them, and then, with every mass set to 25 u, melted the middle of the stack at 5000 K, held it at 3200 K for 4.5 ps, cooled it to 1400 K in 9 ps and then to 100 K, and relaxed it. r²SCAN at 500 eV (PAW, Γ point, dipole correction) then relaxed it for up to 12 steps, towards 0.12 eV/Å. Atoms tagged 0 stayed where the potentials put them, and those tagged 2 moved as one body. The undoped stacks' and crystalline oxides' values were calculated beforehand in the DFT code, with the same PAW files. A threshold shift is the vacuum step of a blank, which is the same stack with a layer of HfO₂, less this stack's.", "check_against_measurements": "This method missed its check: for six elements, differences between mean shifts were 0.32 V off, where 0.25 was allowed and predicting no change gives 0.44. That supports a large change's direction, and not its size. The other quantities are unchecked. No measured shift was compared for Ac. No measured shift was compared for Ge.", "limits": "There is no silicon channel, gate metal or fixed charge, and the layer was put at the interface by hand. The potentials have no explicit long-range electrostatics. PET-MAD's energies favour large dipoles more than r²SCAN's do, so it probably exaggerates differences between layers. The slab's free faces can set its gap. The melt's height is fixed by an assumed volume for each oxide, which the added thickness mostly repeats.", "note": "This is one small glass. Its step scatters from glass to glass by 0.6 to 1.2 V, depending on the layer, so only the mean of many is a prediction. A state's shares are as the DFT code divides it among the atoms, and another division would give other shares.", "zero_of_the_shifts": "The blank only adds HfO₂ to HfO₂, which should shift nothing, yet its vacuum step lies 0.26 ± 0.05 V from that of the stack with no layer, for an unknown cause. So the zero of these shifts is unsure by about that much, and those from the blank were mostly more negative than the measured ones.", "threshold_shift_of_all_cells_V": {"mean": -0.442, "standard_error": 0.082, "cells": 124, "mean_from_the_stack_with_no_layer": -0.177}, "r2SCAN": {"vacuum_step_hafnia_less_silica_eV": -1.223, "slab_gap_eV": 4.355, "highest_filled_state_shares": {"Si": 0.0, "O": 0.95, "Hf": 0.05, "Ge": 0.0, "Ac": 0.0}, "lowest_empty_state_shares": {"Si": 0.01, "O": 0.51, "Hf": 0.4, "Ge": 0.05, "Ac": 0.02}, "threshold_shift_V": 0.371, "largest_force_left_eV_per_angstrom": 0.097, "dopants": {"Ac": {"effective_coordination_number": 4.91, "oxygen_bond_angstrom": 2.475, "share_of_its_oxygens_on_Si": 0.37, "share_of_its_oxygens_on_Hf": 0.47}, "Ge": {"effective_coordination_number": 3.92, "oxygen_bond_angstrom": 1.755, "share_of_its_oxygens_on_Si": 0.33, "share_of_its_oxygens_on_Hf": 0.33}}, "Si_O_Si_bridges": 42, "oxygens_on_one_Si": 12, "O_O_bonds": 0}, "structure_from_the_learned_potentials": {"cell_angstrom": [10.5, 10.5, 29.0], "elements": "Si O Si O O O O O O Si O O O O Si Si O Si O Si O O O O Si O Si Si O O Si O O Si Si Si O O O Si O Si O O O Si Si Si Si O O O O O O O O O O O Si Si O O Si O O Si O O O O O O O Hf Hf O O Hf O O O Hf O O Hf O Hf O O Hf O Hf O O Hf Hf O O Hf O O Hf O O O O Hf Hf Hf O O O O O Hf O Hf O O O O O O O O Hf Hf O O O Hf Hf Hf O O O O O O Hf Hf O O O Ge Ge O Ac Ge O O O O O Ac Ac O O O O Ge Ac O O", "tags": "0001010000110101000111100111100111110110010100100001100100011101111000111121211111212121212121111122121121212222111221222221121112212212122212221111111111111111111111", "positions_angstrom": [[9.522, 5.212, 6.314], [1.116, 10.161, 7.524], [8.882, 2.516, 6.307], [2.48, 9.531, 11.549], [2.77, 6.05, 5.481], [1.416, 7.993, 9.655], [8.828, 3.955, 5.53], [6.67, 3.954, 8.88], [2.35, 8.626, 5.599], [1.227, 9.735, 5.934], [2.508, 6.802, 11.715], [6.849, 0.637, 12.708], [7.623, 1.512, 6.04], [4.099, 8.143, 10.034], [9.323, 7.994, 6.253], [3.446, 4.382, 9.041], [2.025, 3.406, 5.219], [4.542, 7.228, 8.764], [2.175, 1.933, 7.269], [3.214, 0.371, 10.98], [1.87, 2.618, 15.838], [2.224, 4.108, 10.108], [2.753, 1.79, 11.64], [5.944, 7.46, 7.945], [6.15, 8.318, 6.565], [4.787, 0.121, 11.253], [6.988, 8.061, 13.924], [10.306, 7.969, 9.331], [0.537, 1.744, 9.238], [8.635, 5.38, 7.681], [1.447, 2.0, 5.812], [7.152, 9.769, 10.442], [10.035, 3.363, 14.852], [6.574, 2.225, 12.545], [9.94, 2.44, 10.217], [1.955, 3.208, 11.463], [1.71, 0.561, 5.091], [2.861, 0.455, 9.4], [6.279, 2.476, 10.947], [3.375, 7.465, 6.049], [9.518, 6.581, 5.471], [0.604, 3.555, 16.081], [7.717, 8.217, 6.146], [4.3, 3.047, 9.332], [3.365, 7.484, 7.675], [2.111, 4.739, 6.195], [2.603, 8.104, 10.749], [8.258, 4.146, 8.656], [6.875, 0.624, 7.206], [3.033, 4.495, 7.49], [9.944, 7.774, 7.759], [8.007, 2.922, 13.09], [9.153, 3.908, 10.022], [5.924, 9.937, 6.658], [8.842, 2.826, 7.904], [9.737, 9.429, 9.79], [4.935, 7.755, 5.594], [0.576, 4.932, 6.693], [10.242, 9.147, 5.565], [9.656, 6.808, 10.214], [8.449, 10.358, 9.649], [5.843, 2.659, 9.377], [5.98, 1.523, 8.198], [5.464, 2.764, 13.583], [6.208, 10.009, 11.733], [8.794, 1.298, 10.361], [7.862, 1.628, 15.662], [1.67, 0.915, 8.422], [10.326, 1.927, 5.935], [8.086, 10.448, 8.051], [4.361, 5.698, 9.333], [7.714, 6.687, 13.449], [10.481, 3.483, 17.633], [6.768, 5.864, 18.54], [1.309, 4.727, 23.904], [1.26, 10.249, 18.692], [8.314, 6.172, 22.374], [4.235, 5.67, 13.967], [6.345, 8.896, 18.134], [10.203, 7.59, 19.753], [4.802, 10.331, 16.448], [2.987, 4.292, 18.394], [6.557, 2.337, 21.898], [10.056, 2.348, 19.549], [1.303, 2.284, 23.842], [4.701, 8.908, 20.049], [3.058, 3.58, 23.48], [1.371, 6.293, 20.225], [6.559, 3.587, 23.485], [8.227, 3.584, 19.127], [4.812, 9.978, 23.901], [3.056, 2.669, 19.78], [10.056, 7.579, 21.883], [3.046, 7.706, 19.633], [8.366, 1.239, 20.232], [1.307, 1.112, 20.19], [1.129, 5.085, 18.455], [4.762, 10.426, 18.653], [6.562, 10.306, 22.088], [8.315, 9.984, 23.899], [6.642, 2.321, 19.807], [3.062, 5.051, 22.089], [5.038, 3.597, 19.682], [6.332, 7.579, 19.727], [10.059, 10.306, 22.077], [10.498, 8.738, 15.542], [3.057, 2.33, 21.893], [10.022, 9.045, 18.44], [4.812, 0.921, 22.379], [10.062, 8.833, 23.467], [1.31, 0.918, 22.366], [10.051, 2.333, 21.887], [10.249, 1.007, 18.092], [4.815, 1.178, 20.287], [8.265, 7.258, 20.214], [8.31, 2.291, 23.85], [4.812, 6.169, 22.377], [6.005, 7.654, 15.165], [3.064, 8.832, 23.471], [6.572, 7.585, 21.892], [3.066, 7.578, 21.888], [3.064, 10.302, 22.08], [4.806, 4.73, 23.909], [6.143, 8.689, 12.673], [3.156, 1.346, 18.271], [1.312, 7.536, 23.836], [1.063, 5.143, 16.278], [4.858, 5.047, 18.281], [4.58, 8.354, 16.392], [8.322, 7.541, 23.849], [6.561, 5.057, 22.095], [4.718, 6.318, 20.212], [8.31, 0.925, 22.372], [1.311, 6.164, 22.37], [1.283, 7.223, 15.863], [4.805, 2.287, 23.854], [6.381, 1.181, 18.219], [4.817, 7.537, 23.847], [8.311, 4.735, 23.906], [10.061, 5.051, 22.085], [9.703, 5.919, 18.556], [6.567, 8.834, 23.477], [10.058, 3.581, 23.476], [1.313, 9.978, 23.891], [1.271, 6.356, 13.989], [1.152, 3.592, 19.927], [8.269, 5.021, 18.039], [9.719, 9.385, 14.075], [9.926, 0.635, 13.945], [4.079, 2.054, 15.691], [2.749, 5.809, 13.172], [8.107, 4.93, 16.356], [1.585, 7.073, 17.908], [2.255, 4.153, 12.73], [1.408, 8.875, 20.134], [4.298, 6.959, 17.831], [8.212, 10.311, 17.193], [9.842, 6.105, 12.323], [9.994, 8.403, 12.722], [0.345, 2.871, 11.515], [2.942, 8.088, 15.412], [8.006, 9.16, 14.612], [8.942, 2.047, 14.403], [6.4, 4.893, 14.687], [3.039, 9.269, 18.134], [5.17, 4.016, 16.61]]}, "structure_after_r2SCAN": {"cell_angstrom": [10.5, 10.5, 29.0], "elements": "Si O Si O O O O O O Si O O O O Si Si O Si O Si O O O O Si O Si Si O O Si O O Si Si Si O O O Si O Si O O O Si Si Si Si O O O O O O O O O O O Si Si O O Si O O Si O O O O O O O Hf Hf O O Hf O O O Hf O O Hf O Hf O O Hf O Hf O O Hf Hf O O Hf O O Hf O O O O Hf Hf Hf O O O O O Hf O Hf O O O O O O O O Hf Hf O O O Hf Hf Hf O O O O O O Hf Hf O O O Ge Ge O Ac Ge O O O O O Ac Ac O O O O Ge Ac O O", "tags": "0001010000110101000111100111100111110110010100100001100100011101111000111121211111212121212121111122121121212222111221222221121112212212122212221111111111111111111111", "positions_angstrom": [[9.522, 5.212, 6.314], [1.116, 10.161, 7.524], [8.882, 2.516, 6.307], [2.458, 9.527, 11.54], [2.77, 6.05, 5.481], [1.403, 7.999, 9.637], [8.828, 3.955, 5.53], [6.67, 3.954, 8.88], [2.35, 8.626, 5.599], [1.227, 9.735, 5.934], [2.53, 6.789, 11.655], [6.8, 0.629, 12.658], [7.623, 1.512, 6.04], [4.088, 8.162, 10.01], [9.323, 7.994, 6.253], [3.431, 4.389, 9.042], [2.025, 3.406, 5.219], [4.542, 7.228, 8.764], [2.175, 1.933, 7.269], [3.186, 0.364, 10.963], [1.576, 2.712, 15.72], [2.2, 4.097, 10.085], [2.72, 1.782, 11.617], [5.944, 7.46, 7.945], [6.15, 8.318, 6.565], [4.754, 0.132, 11.209], [6.93, 8.048, 13.806], [10.291, 7.945, 9.338], [0.533, 1.738, 9.231], [8.635, 5.38, 7.681], [1.447, 2.0, 5.812], [7.118, 9.773, 10.391], [9.817, 3.502, 14.662], [6.488, 2.21, 12.482], [9.927, 2.42, 10.211], [1.928, 3.203, 11.444], [1.71, 0.561, 5.091], [2.86, 0.443, 9.38], [6.232, 2.443, 10.889], [3.375, 7.465, 6.049], [9.518, 6.581, 5.471], [0.332, 3.673, 15.94], [7.717, 8.217, 6.146], [4.282, 3.052, 9.29], [3.365, 7.484, 7.675], [2.111, 4.739, 6.195], [2.59, 8.105, 10.728], [8.258, 4.146, 8.656], [6.875, 0.624, 7.206], [3.033, 4.495, 7.49], [9.944, 7.774, 7.759], [7.907, 2.948, 12.95], [9.15, 3.893, 10.016], [5.924, 9.937, 6.658], [8.842, 2.826, 7.904], [9.719, 9.406, 9.784], [4.935, 7.755, 5.594], [0.576, 4.932, 6.693], [10.242, 9.147, 5.565], [9.631, 6.737, 10.127], [8.442, 10.342, 9.646], [5.82, 2.664, 9.345], [5.98, 1.523, 8.198], [5.357, 2.757, 13.476], [6.167, 10.006, 11.676], [8.786, 1.282, 10.352], [7.868, 1.611, 15.503], [1.67, 0.915, 8.422], [10.326, 1.927, 5.935], [8.086, 10.448, 8.051], [4.353, 5.7, 9.335], [7.637, 6.669, 13.343], [10.183, 3.596, 17.486], [6.593, 5.913, 18.589], [1.069, 4.702, 23.652], [1.118, 10.356, 18.4], [8.074, 6.147, 22.122], [4.152, 5.673, 13.94], [5.97, 8.978, 17.777], [9.992, 7.813, 19.478], [4.482, 10.409, 16.146], [2.764, 4.363, 18.217], [6.317, 2.311, 21.646], [9.821, 2.383, 19.335], [1.062, 2.258, 23.589], [4.466, 8.999, 19.821], [2.818, 3.554, 23.228], [1.161, 6.379, 20.024], [6.319, 3.561, 23.233], [7.972, 3.608, 18.955], [4.572, 9.953, 23.649], [2.815, 2.716, 19.565], [9.816, 7.554, 21.631], [2.817, 7.742, 19.391], [8.118, 1.242, 19.981], [1.09, 1.162, 19.965], [0.898, 5.154, 18.319], [4.511, 10.495, 18.37], [6.322, 10.281, 21.835], [8.075, 9.959, 23.646], [6.394, 2.331, 19.553], [2.822, 5.025, 21.837], [4.799, 3.627, 19.521], [6.077, 7.755, 19.447], [9.819, 10.28, 21.825], [10.486, 8.883, 15.277], [2.817, 2.304, 21.641], [10.044, 9.081, 17.961], [4.572, 0.896, 22.126], [9.822, 8.808, 23.215], [1.07, 0.892, 22.114], [9.811, 2.308, 21.635], [10.059, 1.088, 17.88], [4.572, 1.193, 20.041], [8.015, 8.165, 19.625], [8.07, 2.266, 23.598], [4.572, 6.144, 22.125], [5.924, 7.68, 15.029], [2.824, 8.806, 23.219], [6.332, 7.559, 21.64], [2.826, 7.552, 21.636], [2.824, 10.277, 21.828], [4.566, 4.705, 23.657], [6.068, 8.665, 12.561], [2.897, 1.405, 18.032], [1.072, 7.511, 23.584], [0.774, 5.254, 16.159], [4.645, 5.111, 18.147], [4.456, 8.417, 16.177], [8.082, 7.515, 23.597], [6.321, 5.032, 21.843], [4.451, 6.379, 20.01], [8.07, 0.9, 22.12], [1.071, 6.139, 22.118], [1.139, 7.313, 15.696], [4.565, 2.262, 23.602], [6.121, 1.236, 17.949], [4.577, 7.512, 23.595], [8.071, 4.709, 23.653], [9.821, 5.026, 21.832], [9.436, 5.953, 18.712], [6.327, 8.809, 23.225], [9.818, 3.555, 23.224], [1.073, 9.953, 23.639], [1.17, 6.346, 13.871], [0.923, 3.636, 19.751], [8.064, 5.105, 17.971], [9.646, 9.434, 13.823], [9.837, 0.692, 13.612], [3.827, 2.172, 15.523], [2.685, 5.826, 13.129], [8.004, 5.215, 16.289], [1.422, 7.099, 17.744], [2.22, 4.154, 12.697], [1.198, 8.988, 19.888], [4.148, 7.021, 17.653], [8.047, 10.276, 17.033], [9.753, 6.004, 12.258], [9.899, 8.385, 12.523], [0.323, 2.859, 11.506], [2.835, 8.018, 15.199], [7.958, 9.163, 14.443], [8.882, 2.062, 14.212], [6.349, 4.888, 14.582], [2.838, 9.298, 17.87], [5.087, 4.087, 16.527]]}, "run_times": ["melt and quench of 2 cells with the learned potential PET-MAD, 64 runs (166 atoms): 2,563 to 6,130 s each on 4 vCPUs (AMD EPYC, Intel Xeon).", "r²SCAN relaxation, 128 runs (166 atoms): 280 to 3,673 s each on 16 vCPUs (AMD EPYC, Intel Xeon).", "HSE06 single point, 4 runs (166 atoms): 729 to 1,142 s each on 16 vCPUs (AMD EPYC)."]}